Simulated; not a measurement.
{"formula": "Ba2GaSbO6", "space_group": "Fm-3m", "property": "Raman spectrum", "method": {"name": "harmonic modes at Γ, from force constants, Born charges and Raman tensors by perturbation theory in r²SCAN, with Placzek's formula for a powder's areas at 532 nm and 300 K, off resonance", "program": "The DFT code, with our own scripts for the modes, their symmetries and their areas", "known_error": "In our tests on 40 insulators, half of 110 measured Raman lines were met within 1.4%, and nine in ten within 7%; the line of largest area was the one that is measured strongest in 8 of 10 crystals (whose spectra we took from memory), and no efficiency was set against a measured one."}, "notes": ["Strongest means of largest area. Widths aren't calculated, and a narrow line may stand taller.", "Only a few kinds of bond are examined in naming a mode's motion, so it may also stretch others.", "The values leave out spin–orbit coupling.", "The remaining notes are on the crystal's structure and ground state.", "The gap in r²SCAN is typically 20 to 30% too narrow, by our tests."], "caution": "Some of these results are doubtful; see the notes after them.", "values": {"lines_allowed_by_symmetry": 4, "strongest_line_cm-1": 720, "strongest_line_percent_of_area": 88, "strongest_line_efficiency_1e-9_per_cm_per_sr": 590, "total_efficiency_1e-9_per_cm_per_sr": 670, "lines": [{"frequency_cm-1": 135, "symmetry": "T2g", "area_percent_of_strongest": 1, "kinetic_energy_and_motion": "Ba 100%"}, {"frequency_cm-1": 379, "symmetry": "T2g", "area_percent_of_strongest": 6, "kinetic_energy_and_motion": "O 100%"}, {"frequency_cm-1": 392, "symmetry": "Eg", "area_percent_of_strongest": 7, "kinetic_energy_and_motion": "O 100%; stretches Sb–O and Ga–O"}, {"frequency_cm-1": 720, "symmetry": "A1g", "area_percent_of_strongest": 100, "kinetic_energy_and_motion": "O 100%; stretches Sb–O and Ga–O"}], "optical_modes_by_where_symmetry_allows_them": {"Raman": "A1g + Eg + 2T2g", "infrared": "4T1u", "neither Raman nor infrared": "T1g + T2u"}, "mean_electronic_permittivity": 4.56}, "structure": {"cell": {"a": 8.059}, "sites": [["Ba", "8c", 0.25, 0.25, 0.25], ["Ga", "4a", 0, 0, 0], ["Sb", "4b", 0.5, 0.5, 0.5], ["O", "24e", 0.2513, 0, 0]], "relaxed_in": "r²SCAN", "starting_structure": "a calculated one from the Alexandria database"}, "ground_state": {"method": "r²SCAN", "program": "dft", "energy_above_hull_meV_per_atom": 0, "magnetic_order": "none"}, "notes_on_the_results": {"notes": ["In the vibration at 720 cm⁻¹, with the largest move of an atom taken as 0.1 Å, the first-order changes of length include +0.10 Å for Sb–O (2.00 Å long) and −0.10 Å for Ga–O (2.03 Å long).", "With a least direct gap of only 1.15 eV in r²SCAN, the Raman strengths are rough, and in our test a gap of 1.2 eV gave ZnO the wrong strongest line. They grow fast as a gap narrows, so any error in the gap shows in them, and a laser of 2.33 eV that is near the real gap, or above it, gives other strengths, by resonance.", "A separate calculation of its harmonic spectrum, by frozen waves, found no imaginary mode at its own wavevectors."]}, "run_times": {"this_property": ["r²SCAN DFPT Γ-point phonons, permittivity and Born charges with their ground state (10 atoms, 6×6×6 k-mesh, further k-points of its own for the field's response): 28 s on 16 vCPUs (AMD EPYC).", "r²SCAN DFPT Raman tensors and χ⁽²⁾ with their ground state (10 atoms, 4×4×4 k-mesh, 8×8×8 k-mesh for the density and further k-points of its own for the field's response): 2.6 min on 16 vCPUs (Intel Xeon).", "Together these used 50 vCPU-minutes."]}}